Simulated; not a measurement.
{"conductor": "WSi2 (C11b)", "boundary": "(221)[1-10] symmetric tilt boundary", "disorientation_deg": 17, "series": ["The resistance of grain boundaries in WSi2 (C11b): symmetric tilt about [1-10]", "The resistance of grain boundaries in WSi2 (C11b): twins by 180° about the boundary's normal", "The resistance of the (221)[1-10] symmetric tilt boundary in C11b conductors"], "method": "Landauer transmission at zero bias between two semi-infinite perfect crystals, from plane-wave PAW DFT in our DFT code, in r²SCAN, PBEsol, LAK (the meta-GGA of Lebeda, Aschebrock and Kümmel) and PBEsol+SOC (with spin–orbit coupling), all on one structure. The junction's potential comes from a slab of 368 atoms, with about 25 Å or more of each crystal, k-points that span 57 Å or more, Fermi–Dirac occupations at 300 K and no search for lower electronic states. Each crystal's potential comes from a bulk run of its own. The plane waves fade out smoothly around 330 eV in r²SCAN, 330 eV in PBEsol, 570 eV in LAK and 330 eV in PBEsol+SOC. The conductance per area, G, is averaged over the electrons' energies at 300 K, with the atoms at rest, and is summed over 990 inequivalent k-points in r²SCAN, which the program refined. With G₁ and G₂ the perfect crystals' ballistic conductances, the specific resistance is 1/G − (1/G₁ + 1/G₂)/2, a formula that takes the arriving electrons' directions to be randomised. 1 fΩ m² is 10⁻¹⁵ Ω m². In r²SCAN, PBEsol, LAK and PBEsol+SOC we left out the program's second self-consistent run, at 300 K and on refined k-points.", "structure_found_by": "The clean boundary is flat, ordered and at 0 K. 825 trials on interatomic potentials, ranked by the learned potential PET-MAD, proposed its forms, at the crystal's own composition. r²SCAN relaxed the best in a periodic bicrystal, whose boundaries are about 13 Å apart, and this is the lowest that ended soundly, or the simplest that ties with it. It was then set between two perfect crystals at r²SCAN's lattice, which were held at the offset of that bicrystal's grains, and r²SCAN relaxed the 19 Å between them again, in a slab with about 7 Å or more of each.", "tests": "On 15 ordered grain boundaries in 11 conductors, 25 Å of each crystal in the slab changed the resistance by at most 0.5%. Relaxing a region about 10 Å thicker around each of those boundaries changed its resistance by at most 2%. As a second code, SIESTA with TBtrans repeated 200 of our smaller ordered boundaries in PBEsol, on the same structures and by the same formula. Of those, 95 had a guest, and 183 were drawn at random. It gave no result on 2 more. Our DFT code's whole resistance differed from SIESTA's by a median 1.3%, and by at most 20%.", "lab_check": "We found no usable measurement of the resistance of a boundary or fault in such a compound. On elemental metals' clean boundaries this method missed its lab check, as in earlier studies, since real polycrystals resisted up to several times as much.", "doubts": ["Some of these results are doubtful; see the notes after them."], "results": {"r²SCAN": {"specific_resistance_fOhm_m2": 18.3, "conductance_per_fOhm_m2": 0.03886, "perfect_crystal's_ballistic_conductance_per_fOhm_m2": 0.135, "percent_of_channels_reflected": 71.1, "program's_estimate_of_the_k_sum's_error_in_the_conductance_percent": 1.0}, "PBEsol": {"specific_resistance_fOhm_m2": 17.3, "conductance_per_fOhm_m2": 0.04099, "perfect_crystal's_ballistic_conductance_per_fOhm_m2": 0.142, "percent_of_channels_reflected": 71.1, "program's_estimate_of_the_k_sum's_error_in_the_conductance_percent": 0.9}, "LAK": {"specific_resistance_fOhm_m2": 18.8, "conductance_per_fOhm_m2": 0.03787, "perfect_crystal's_ballistic_conductance_per_fOhm_m2": 0.131, "percent_of_channels_reflected": 71.2, "program's_estimate_of_the_k_sum's_error_in_the_conductance_percent": 0.9}, "PBEsol+SOC": {"specific_resistance_fOhm_m2": 17.5, "conductance_per_fOhm_m2": 0.04028, "perfect_crystal's_ballistic_conductance_per_fOhm_m2": 0.136, "percent_of_channels_reflected": 70.4, "program's_estimate_of_the_k_sum's_error_in_the_conductance_percent": 1.0}}, "range_across_methods_as_percent_of_their_mean": 8.1, "resistivity_that_one_such_boundary_across_a_line_every_10_nm_would_add_uOhm_cm": {"r²SCAN": 183, "PBEsol": 173, "LAK": 188, "PBEsol+SOC": 175}, "copper_calculated_likewise": {"boundary": "Σ5 (210)[001] symmetric tilt boundary", "specific_resistance_fOhm_m2": {"r²SCAN": 0.142, "PBEsol": 0.14, "LAK": 0.146}, "this_boundary's_over_that": {"r²SCAN": 130, "PBEsol": 120, "LAK": 130}}, "the_boundary": {"about": "In r²SCAN, for the clean boundary in the periodic bicrystal. A bond joins unlike atoms within 3.27 Å. An atom is disturbed if its neighbours lie, as a root mean square, over a tenth of the shortest bond from their places in either grain.", "lattice_constants_A": [3.212, 3.212, 7.804], "energy_J_m2": 1.883, "excess_volume_A3_per_A2": 0.21, "repeat's_area_A2": 71.6, "the_boundary's_plane_is": "no mirror or glide plane", "disturbed_atoms_per_nm2": 37.7, "net_bonds_missing_per_nm2": 9.8, "shortest_distances_A": {"bicrystal": {"Si–Si": 2.34, "Si–W": 2.41, "W–W": 2.96}, "bulk": {"Si–Si": 2.58, "Si–W": 2.61, "W–W": 3.21}}}, "its_electrons": {"method": "r²SCAN", "percent_reflected_at_0.15_eV_below_the_Fermi_level_at_it_and_0.15_eV_above": [65, 72, 71], "least_and_most_Bader_charge_e": {"between_the_crystals": {"W": [-0.02, 0.2], "Si": [-0.12, 0.0]}, "in_the_lower_crystal": {"Si": -0.04, "W": 0.08}}}, "structure": {"repeat_in_the_plane_A": [[4.5419, 0.0, 0.0], [2.2709, 15.7718, 0.0]], "lower_crystal": {"fills_the_heights_below_A": 3.627, "vectors_A": [[-4.5419, 0.0, 0.0], [-2.2709, -15.7718, 0.0], [-2.2709, -3.8612, 0.5618]], "atoms_A": [["W", 2.83, 14.796, 6.529], ["Si", 2.83, 12.21, 6.906], ["Si", 2.83, 9.66, 7.277]]}, "atoms_between_A": [["W", 0.559, 2.558, 3.715], ["Si", 2.83, 1.278, 3.897], ["Si", 2.831, 15.743, 4.094], ["W", 5.102, 14.465, 4.279], ["Si", 2.831, 13.184, 4.469], ["Si", 5.101, 11.883, 4.665], ["W", 2.829, 10.606, 4.839], ["Si", 5.099, 9.333, 5.036], ["Si", 2.827, 8.026, 5.221], ["W", 5.097, 6.745, 5.403], ["Si", 2.826, 5.467, 5.588], ["Si", 5.098, 4.161, 5.782], ["W", 2.828, 2.884, 5.954], ["Si", 0.559, 1.607, 6.145], ["Si", 2.833, 0.295, 6.331], ["W", 2.834, 14.785, 6.529], ["Si", 5.105, 13.501, 6.73], ["Si", 2.83, 12.209, 6.921], ["W", 5.101, 10.93, 7.09], ["Si", 2.828, 9.67, 7.299], ["Si", 5.094, 8.351, 7.459], ["W", 2.822, 7.067, 7.642], ["Si", 5.091, 5.793, 7.838], ["Si", 2.825, 4.483, 8.03], ["W", 0.555, 3.214, 8.197], ["Si", 2.829, 1.942, 8.384], ["Si", 0.563, 0.628, 8.566], ["W", 5.106, 15.11, 8.752], ["Si", 2.842, 13.807, 9.002], ["Si", 5.111, 12.52, 9.255], ["W", 2.827, 11.233, 9.319], ["Si", 5.097, 10.012, 9.55], ["Si", 2.816, 8.706, 9.67], ["W", 5.079, 7.388, 9.895], ["Si", 2.796, 6.077, 10.067], ["Si", 5.088, 4.768, 10.291], ["W", 2.824, 3.543, 10.47], ["Si", 0.555, 2.268, 10.677], ["Si", 2.842, 0.984, 10.726], ["W", 2.844, 15.487, 10.902], ["Si", 5.17, 14.123, 11.143], ["W", 5.105, 11.625, 11.776], ["Si", 2.856, 10.386, 11.831], ["Si", 5.049, 9.045, 11.872], ["W", 2.814, 7.701, 11.976], ["Si", 2.984, 13.211, 12.112], ["Si", 4.929, 6.34, 12.208], ["Si", 2.788, 5.079, 12.715], ["W", 0.555, 3.809, 12.878], ["Si", 2.777, 2.459, 12.954], ["Si", 0.571, 1.127, 12.974], ["W", 5.039, 15.719, 12.974], ["Si", 4.048, 8.316, 14.001], ["Si", 1.653, 7.074, 14.027], ["W", 1.695, 9.642, 14.088], ["Si", 3.989, 10.929, 14.143], ["Si", 6.282, 12.224, 14.211], ["W", 3.987, 13.446, 14.583], ["Si", 6.34, 14.732, 14.799], ["Si", 1.614, 0.3, 15.068], ["W", 3.964, 1.686, 15.176], ["Si", 1.696, 2.969, 15.261], ["Si", 3.96, 4.262, 15.367], ["W", 1.736, 5.461, 15.815], ["Si", 4.005, 6.711, 15.934], ["Si", 1.721, 8.086, 16.227], ["W", 3.986, 9.336, 16.322], ["Si", 1.712, 10.639, 16.459], ["Si", 3.987, 11.915, 16.623], ["W", 6.259, 13.197, 16.845], ["Si", 3.997, 14.456, 17.016], ["Si", 3.986, 0.022, 17.205], ["W", 1.715, 1.291, 17.405], ["Si", 3.986, 2.599, 17.561], ["Si", 1.712, 3.861, 17.799], ["W", 3.982, 5.159, 18.005], ["Si", 1.705, 6.424, 18.191], ["Si", 3.985, 7.744, 18.363], ["W", 1.714, 9.034, 18.573], ["Si", 3.984, 10.303, 18.738], ["Si", 1.717, 11.606, 18.919], ["W", 3.987, 12.878, 19.098], ["Si", 6.258, 14.158, 19.259], ["Si", 3.986, 15.471, 19.453], ["W", 3.985, 0.973, 19.654], ["Si", 1.714, 2.244, 19.848], ["Si", 3.983, 3.552, 20.038], ["W", 1.712, 4.825, 20.236], ["Si", 3.983, 6.106, 20.409], ["Si", 1.713, 7.418, 20.616], ["W", 3.984, 8.696, 20.795], ["Si", 1.713, 9.977, 20.985], ["Si", 3.984, 11.284, 21.161], ["W", 6.255, 12.562, 21.349], ["Si", 3.984, 13.836, 21.526], ["Si", 6.255, 15.142, 21.715], ["W", 1.713, 0.643, 21.908], ["Si", 3.984, 1.922, 22.09], ["Si", 1.712, 3.228, 22.29], ["W", 3.983, 4.506, 22.476], ["Si", 1.712, 5.784, 22.661]], "upper_crystal": {"fills_the_heights_above_A": 22.753, "vectors_A": [[4.5419, 0.0, 0.0], [2.2709, 15.7718, 0.0], [2.2709, 3.8612, 0.5618]], "atoms_A": [["W", 3.983, 0.976, 19.663], ["Si", 3.983, 3.561, 20.039], ["Si", 3.983, 6.112, 20.41]]}}, "notes_on_the_results": {"doubts": ["In r²SCAN, PBEsol, LAK and PBEsol+SOC: a crystal has few channels. "]}, "run_times": ["r²SCAN relaxation between two leads, in our DFT code (175 atoms): 701 s on 32 vCPUs (Intel Xeon).", "r²SCAN transmission in our DFT code, in which at least one calculation stopped for want of memory (368 atoms): 714 s on 32 vCPUs (AMD EPYC).", "r²SCAN transmission in our DFT code (368 atoms): 12,946 s on 32 vCPUs (AMD EPYC).", "PBEsol transmission in our DFT code, in which at least one calculation stopped for want of memory (368 atoms): 1,726 s on 32 vCPUs (Intel Xeon).", "PBEsol transmission in our DFT code (368 atoms): 19,972 s on 32 vCPUs (Intel Xeon).", "LAK transmission in our DFT code, in which at least one calculation stopped for want of memory, 2 runs (368 atoms): 164 to 4,055 s each on 32 vCPUs (Intel Xeon).", "LAK transmission in our DFT code (368 atoms): 1,712 s on one H100.", "transmission in our DFT code, with no result as it ran out of memory: 189 s on one H100.", "PBEsol+SOC transmission in our DFT code, in which at least one calculation stopped for want of memory: 394 s on 32 vCPUs (AMD EPYC).", "PBEsol+SOC transmission in our DFT code (368 atoms): 6,545 s on one H100."]}